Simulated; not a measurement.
{"formula": "Cs2KP", "space_group": "P6_3/mmc", "property": "Bader charges", "method": {"name": "r²SCAN+rVV10, with Bader's analysis of the density", "program": "our DFT code", "known_error": "In our tests on over 100 crystals, our DFT code's and VASP's mean charges of an element differed by 0.01 e in the median, and by about 0.3 e at most, in perchlorates, where our DFT code's match a calculation with all the electrons."}, "notes": ["A Bader charge is not an oxidation state: in a salt it's usually smaller, and in an alloy it also counts how the atoms share the space.", "Our own script averages the atoms' charges, and gives any maximum of the density on a bond between two like atoms of a non-metal or metalloid to those atoms."], "caution": "The crystal's structure or ground state is in some doubt; see the notes after the results.", "structure": {"cell": {"a": 5.756, "c": 11.297}, "sites": [["Cs", "4f", "1/3", "2/3", 0.5846], ["K", "2b", 0, 0, 0.25], ["P", "2c", "1/3", "2/3", 0.25]], "relaxed_in": "r²SCAN+rVV10", "starting_structure": "a calculated one from the Alexandria database"}, "values": {"mean_charges_e": {"Cs": 0.61, "K": 0.71, "P": -1.93}, "mean_basin_volumes_Å3": {"Cs": 41.8, "K": 25.5, "P": 52.4}}, "ground_state": {"method": "r²SCAN+rVV10", "program": "our DFT code", "energy_above_hull_meV_per_atom": 0, "magnetic_order": "none"}, "notes_on_the_results": {"notes": ["The remaining notes are on the crystal's structure and ground state.", "In r²SCAN+rVV10, a gap as narrow as this crystal's is often half the real one, or less."]}, "run_times": {"this_property": ["Our DFT code, r²SCAN+rVV10 single point with Bader charges (8 atoms, 196 k-points): 18 s on 4 vCPUs (Intel Xeon)."]}}